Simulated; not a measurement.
{"formula": "RbLuCuSe3", "space_group": "Cmcm", "property": "plasma frequency and Fermi velocity", "method": {"name": "r²SCAN+rVV10", "program": "The DFT code and BoltzTraP2 26.3.1", "known_error": "In our tests on 28 metals, its plasma frequencies missed the measured ones by 13% in the median and were mostly too high, most of all in the magnets Fe and FeSn, at 1.7 and 2.6 times the measured."}, "notes": ["BoltzTraP2 interpolated the bands from 5783 irreducible k-points. The sums over the Fermi surface are at 300 K, without spin–orbit coupling. The plasma frequency is Drude's, unscreened. All electrons are taken to have one mean free path λ, which isn't calculated. Correlations that make electrons heavier are left out."], "structure": {"cell": {"a": 3.929, "b": 15.126, "c": 10.499}, "sites": [["Rb", "4c", 0, 0.2565, 0.25], ["Lu", "4a", 0, 0, 0], ["Cu", "4c", 0, 0.5369, 0.25], ["Se", "4c", 0, 0.9406, 0.25], ["Se", "8f", 0, 0.3762, 0.5586]], "relaxed_in": "r²SCAN+rVV10", "starting_structure": "a calculated one from the Open Quantum Materials Database"}, "values": {"plasma_frequency_eV": 1.93, "rms_fermi_velocity_1e5_m_per_s": 2.29, "resistivity_times_mean_free_path_1e-16_ohm_m2": 33.9, "lowest_plasma_frequency_eV": 0.97, "highest_plasma_frequency_eV": 2.5, "resistivity_times_mean_free_path_along_best_axis_1e-16_ohm_m2": 20.4, "resistivity_times_mean_free_path_along_worst_axis_1e-16_ohm_m2": 102}, "ground_state": {"method": "r²SCAN+rVV10", "program": "dft", "energy_above_hull_meV_per_atom": 30, "magnetic_order": "none"}, "notes_on_the_results": {"notes": ["The plasma frequency is 2.50 eV along a, 2.01 along c and 0.97 along b, with a root mean square of 1.93. On their own k-mesh, these sums have 0.71 states per eV and atom at the Fermi level.", "The resistivity times λ is 20.4 × 10⁻¹⁶ Ω m² along a, 33.5 along c and 102 along b, with a harmonic mean of 33.9."]}, "run_times": {"this_property": ["r²SCAN+rVV10 single point with band energies, 18 runs (12 atoms, 144 k-points): from 21 s (bands at 64 k-points) to 89 s (bands at 964 k-points) on 16 vCPUs (Intel Xeon), summing to 16 min.", "BoltzTraP2, band interpolation and Boltzmann transport, 5 runs (12 atoms, 6 bands): from 2 s (64 irreducible k-points) to 27 s (2,085 irreducible k-points) on 4 vCPUs (AMD EPYC), summing to 40 s.", "BoltzTraP2, band interpolation and Boltzmann transport (12 atoms, 6 bands, 5,783 irreducible k-points): 99 s on 32 vCPUs (AMD EPYC).", "Together these used 5.2 vCPU-hours."]}}